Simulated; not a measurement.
{"formula": "K2WSe4", "space_group": "Pnma", "property": "orbital make-up of the electronic states", "method": {"name": "r²SCAN+rVV10, with Löwdin's projections of the states", "program": "our DFT code", "known_error": "In our tests on 61 crystals, our DFT code and VASP agreed within 0.05 eV on a centre and 1 point on a share nine times in ten, but another choice of orbitals often changes a share by 10 to 60% of itself, and typically moves a centre by 0.1 eV, or by 0.3 for an early metal's d and 0.7 for a metal's p."}, "notes": ["Our DFT code projects the states on free atoms' orbitals, made orthogonal by Löwdin's method, and our own script averages over energy, so counts and shares are approximate.", "A shell's centre is the mean energy of the middle 80% of its filled states, over all its element's atoms, and its marks are the means around their 10% and 90% points. Its count includes its share of the bonds, so a formally empty shell has one too.", "Energies are from the valence-band top, and states are counted down to −17 eV. A shell may have gaps between its marks, so its centre is a mean and needn't be a level. Weight in a distant band can pull a mark far out, and the centre too.", "The shares of the highest filled and the lowest empty state are means over any states that are degenerate with them. Those within 0.3 eV can differ, since a flatter band nearby can outweigh that state.", "The rest of the states lies in shells that aren't named, such as most elements' outer s, or in no orbital, as between the atoms. Most metals' empty p shells aren't projected on, so their neighbours' counts and shares take in part of that weight.", "These states are calculated without spin–orbit coupling, which would split Se 4p and W 5d.", "The remaining notes are on the crystal's structure and ground state.", "The gap in r²SCAN+rVV10 is typically 20 to 30% too narrow, by our tests."], "values": {"filled_shells": {"K 3p": {"electrons_per_atom": 6.0, "centre_eV": -13.47, "lower_mark_eV": -13.6, "upper_mark_eV": -13.2}, "W 5d": {"electrons_per_atom": 4.7, "centre_eV": null, "lower_mark_eV": null, "upper_mark_eV": -2.2}, "Se 4p": {"electrons_per_atom": 4.6, "centre_eV": -2.05, "lower_mark_eV": -3.6, "upper_mark_eV": -0.5}}, "shares_within_0.3_eV_of_the_valence_band_top_percent": {"Se 4p": 97, "W 5d": 1, "the rest": 1}, "shares_within_0.3_eV_of_the_conduction_band_bottom_percent": {"W 5d": 58, "Se 4p": 31, "the rest": 11}, "shares_of_the_highest_filled_state_percent": {"Se 4p": 98, "W 5d": 1, "the rest": 1}, "shares_of_the_lowest_empty_state_percent": {"W 5d": 62, "Se 4p": 25, "the rest": 12}}, "structure": {"cell": {"a": 9.687, "b": 7.112, "c": 12.518}, "sites": [["K", "4c", 0.0516, 0.25, 0.1553], ["K", "4c", 0.3402, 0.25, 0.8828], ["W", "4c", 0.2506, 0.25, 0.5655], ["Se", "4c", 0.2213, 0.25, 0.3818], ["Se", "4c", 0.4839, 0.25, 0.6128], ["Se", "8d", 0.142, 0.5102, 0.6361]], "relaxed_in": "r²SCAN+rVV10", "starting_structure": "a measured one from the Crystallography Open Database"}, "ground_state": {"method": "r²SCAN+rVV10", "program": "our DFT code", "energy_above_hull_meV_per_atom": 0, "magnetic_order": "none"}, "notes_on_the_results": {"notes": ["Part of W 5d lies far down, among the s bands, which pull its lower mark down to −7.1 eV, and can pull its centre too, which comes out at −3.02 eV, so neither is given as a value.", "The highest energy at which K 3p holds most of the states is −13.34 eV, and the next band begins 0.35 eV above that."]}, "run_times": {"this_property": ["Our DFT code, r²SCAN+rVV10 single point with density of states (28 atoms, 36 k-points, 240-point k-mesh for the density of states): 1.9 min on 16 vCPUs (AMD EPYC)."]}}